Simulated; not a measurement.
{"material": "amorphous Al₀.₇Ti₀.₃O₁.₆₅ on monolayer WS₂", "family": "amorphous insulators on monolayer channels", "design": {"channel": "WS2", "host": "Al", "guest": "Ti", "share": 0.3, "nitrogen": 0}, "what": "one periodic stack of amorphous Al₀.₇Ti₀.₃O₁.₆₅ and monolayer WS₂, with two interfaces", "formula": "Al34Ti15W12H8O85S24", "method": "A stack is periodic, with one perfect trigonal prismatic sheet of 12 formula units between the two faces of a film of the insulator. The film was melted and quenched alone by the learned potential PET-MAD, with every mass set to 25 u, and four hydrogens on each face, which extra anions balance (two H₂O in an oxide). Restraints kept it within 21 Å, the anions apart, and each hydrogen on an anion near its face. That potential, with D3's dispersion, laid the sheet on the film and set the stack's height. Then r²SCAN+rVV10 relaxed its atoms for up to about eight steps at Γ, and r²SCAN at one other k-point lined up the sheet and the film's middle by the potentials at their atoms. The insulator's edges are medians over 6 cells of the glass alone, which PET-MAD quenched and r²SCAN relaxed. They are from PBE0 with 1/ε∞ of exact exchange, in one snapshot of PET-MAD's zero-point and 300 K vibrations. The sheet is cut from the 2H crystal, as r²SCAN+rVV10 relaxes that. Its edges are the free sheet's in HSE06, each moved as spin–orbit coupling moves r²SCAN's. The code is our DFT code, but for the crystal, the spin–orbit shifts and the glass's ε∞, which are VASP's.", "check_against_measurements": {"summary": "This method failed its check, against 20 barriers for holes by photoemission on MoS₂ and WS₂ of one or more layers. A change of insulator was 1.31 eV off (root mean square), where 0.5 was allowed and predicting no change gives 1.28. The values were 1.0 eV off, and the worst, one each of TiO₂ and ZnO, 2.5 eV. Three changes of channel on silica were 0.95 eV off, against 0.57. Six conduction edges by internal photoemission were from 0.4 eV too low to 1.4 eV too high. These figures are from before hydrogen was tethered to the anions in the melt. The channel's gap, which the barrier for electrons subtracts, is unchecked, as are the density, the permittivity and the bonds.", "properties": {}}, "caveats": ["The barriers rest on the dipoles of the film's faces, which the potential and the assumed amount of hydrogen set, and the standard errors leave that out. The potential feels no long-range field, and nothing keeps a film unpolarised. So a stack's barriers are for the film's middle, between faces whose own can differ by 2 eV. An insulator that is grown on a sheet may meet it quite differently, and its screening of the sheet's gap isn't included.", "A stack has a gap if r²SCAN gives it over 0.3 eV at its one k-point. The others are averaged in, and the mean is unsound if they are the majority.", "By our own rule, a cell is partly crystallised if its cations' strongest Bragg peak is over half a perfect crystal's. Glassy ones have 0.15 to 0.4 of it, and some lie between.", "The hybrid's gaps of these glasses can miss those of real films by about 2 eV either way. Silica's is 9.9 eV against a measured 8.9 (Afanas'ev and Stesmans, 2000).", "The quick quench leaves defects in some films, such as molecules of water, or silicon with under four anions."], "against_photoemission": "This very pair wasn't compared. In the check's Al₂O₃ on monolayer WS₂, the barrier for holes is 0.32 eV above one group's measured value. This design may miss by another amount.", "this_stack": {"electron_barrier_ev": 1.206, "hole_barrier_ev": 2.77, "r2scan_gap_at_one_k_point_ev": 1.927}, "mean_of_all_stacks": {"electron_barrier_ev": 0.918, "hole_barrier_ev": 3.051, "percent_with_a_gap": 100.0}, "partly_crystallised": false, "strongest_bragg_peak_of_the_cations": 0.305, "closest_pair_across_without_hydrogen": {"atoms": "S–O", "angstrom": 2.92}, "hydrogens_on_no_anion": 0, "oxygens_with_two_or_more_hydrogens": 1, "quench_ps": 14.1, "structure_from_learned_potential": {"lattice_angstrom": [[10.97, 0.0, 0.0], [-5.485, 9.5, 0.0], [0.0, 0.0, 24.878]], "sites_fractional": [["W", 0.1573, 0.6628, 0.0553], ["S", 0.8232, 0.3295, 0.9936], ["S", 0.8247, 0.3305, 0.119], ["W", 0.3237, 0.9958, 0.057], ["S", 0.9898, 0.6634, 0.9934], ["S", 0.9919, 0.6633, 0.1187], ["W", 0.1578, 0.1635, 0.0568], ["S", 0.8242, 0.8308, 0.9943], ["S", 0.8239, 0.83, 0.1194], ["W", 0.3245, 0.4962, 0.0562], ["S", 0.9912, 0.1627, 0.9936], ["S", 0.9908, 0.164, 0.1194], ["W", 0.491, 0.8297, 0.0559], ["S", 0.158, 0.4959, 0.993], ["S", 0.1577, 0.4975, 0.1185], ["W", 0.4903, 0.3305, 0.0577], ["S", 0.1583, 0.9968, 0.9941], ["S", 0.1575, 0.9963, 0.1196], ["W", 0.6573, 0.663, 0.0566], ["S", 0.3251, 0.3296, 0.9938], ["S", 0.3235, 0.3307, 0.1199], ["W", 0.8242, 0.9973, 0.0567], ["S", 0.4917, 0.6635, 0.9935], ["S", 0.4908, 0.6638, 0.119], ["W", 0.6578, 0.1631, 0.0568], ["S", 0.3249, 0.8313, 0.993], ["S", 0.3232, 0.827, 0.1179], ["W", 0.824, 0.4966, 0.0564], ["S", 0.4901, 0.1645, 0.9955], ["S", 0.4913, 0.163, 0.1197], ["W", 0.9909, 0.8302, 0.0566], ["S", 0.6559, 0.495, 0.9945], ["S", 0.6589, 0.498, 0.1197], ["W", 0.991, 0.3296, 0.0561], ["S", 0.6577, 0.9974, 0.9937], ["S", 0.6561, 0.9959, 0.1193], ["O", 0.6573, 0.7148, 0.591], ["O", 0.6632, 0.2532, 0.5235], ["Ti", 0.1619, 0.4378, 0.5058], ["O", 0.9727, 0.7899, 0.4247], ["Al", 0.8443, 0.0603, 0.6571], ["Al", 0.3312, 0.86, 0.3764], ["Al", 0.8491, 0.9016, 0.7705], ["O", 0.9536, 0.0655, 0.8064], ["O", 0.6786, 0.548, 0.6869], ["Al", 0.1798, 0.1201, 0.422], ["Ti", 0.3568, 0.345, 0.5736], ["Al", 0.1875, 0.4285, 0.7933], ["O", 0.9135, 0.5224, 0.7036], ["O", 0.0441, 0.1623, 0.6775], ["Al", 0.509, 0.7152, 0.8192], ["O", 0.151, 0.5492, 0.5551], ["Al", 0.6563, 0.5801, 0.7571], ["Al", 0.3837, 0.2971, 0.7359], ["O", 0.0093, 0.1025, 0.4223], ["O", 0.5283, 0.1004, 0.8864], ["Al", 0.0372, 0.4903, 0.3889], ["O", 0.9525, 0.0845, 0.3131], ["O", 0.9985, 0.6638, 0.509], ["Al", 0.7914, 0.5036, 0.6468], ["O", 0.4878, 0.011, 0.6935], ["O", 0.767, 0.6552, 0.8899], ["Al", 0.6228, 0.8546, 0.3657], ["O", 0.1529, 0.0006, 0.4743], ["Al", 0.9526, 0.3995, 0.668], ["Al", 0.243, 0.014, 0.5389], ["O", 0.9988, 0.2908, 0.5062], ["Al", 0.7209, 0.2907, 0.454], ["O", 0.3525, 0.9326, 0.8278], ["O", 0.6122, 0.972, 0.5336], ["O", 0.3749, 0.1956, 0.5431], ["O", 0.5361, 0.6738, 0.6936], ["O", 0.9788, 0.8507, 0.7525], ["O", 0.8969, 0.937, 0.6296], ["Al", 0.8746, 0.1708, 0.7642], ["Al", 0.3033, 0.9942, 0.2732], ["O", 0.1747, 0.7403, 0.6158], ["O", 0.3096, 0.6144, 0.8059], ["Al", 0.6022, 0.8392, 0.5789], ["O", 0.6527, 0.9343, 0.6401], ["O", 0.1999, 0.0039, 0.6664], ["O", 0.2172, 0.8378, 0.7308], ["O", 0.5543, 0.4186, 0.587], ["O", 0.1565, 0.0198, 0.2526], ["O", 0.184, 0.0563, 0.3584], ["O", 0.8364, 0.2294, 0.6968], ["Ti", 0.7474, 0.6746, 0.3266], ["O", 0.3291, 0.4104, 0.5063], ["O", 0.3704, 0.9497, 0.2197], ["Al", 0.4273, 0.9091, 0.5453], ["O", 0.9393, 0.3138, 0.3678], ["O", 0.1741, 0.7538, 0.4112], ["O", 0.7696, 0.1607, 0.449], ["O", 0.5167, 0.2441, 0.7408], ["O", 0.3818, 0.3359, 0.6657], ["O", 0.1988, 0.5448, 0.3429], ["O", 0.8251, 0.7579, 0.5086], ["O", 0.4804, 0.84, 0.772], ["Ti", 0.4463, 0.1826, 0.3719], ["O", 0.3619, 0.7571, 0.6696], ["O", 0.2545, 0.3776, 0.737], ["Ti", 0.8598, 0.1366, 0.3873], ["O", 0.1779, 0.0385, 0.8673], ["Al", 0.4595, 0.4321, 0.4538], ["O", 0.8671, 0.9987, 0.5181], ["O", 0.421, 0.0282, 0.4026], ["Ti", 0.5534, 0.9922, 0.8293], ["O", 0.5832, 0.8683, 0.8628], ["O", 0.0908, 0.6607, 0.805], ["O", 0.7507, 0.8777, 0.4161], ["O", 0.4311, 0.1524, 0.3023], ["O", 0.6343, 0.7458, 0.3166], ["O", 0.3564, 0.5077, 0.6118], ["O", 0.4378, 0.7819, 0.3809], ["Al", 0.0193, 0.6244, 0.5777], ["O", 0.1349, 0.467, 0.6594], ["Ti", 0.5335, 0.8449, 0.6978], ["Ti", 0.8171, 0.1314, 0.5285], ["O", 0.49, 0.4481, 0.7795], ["O", 0.6374, 0.3001, 0.3904], ["Al", 0.1207, 0.811, 0.4691], ["O", 0.08, 0.9369, 0.5725], ["Al", 0.2674, 0.6308, 0.614], ["Al", 0.4181, 0.4003, 0.8464], ["Ti", 0.969, 0.6573, 0.7593], ["Al", 0.0852, 0.0474, 0.6281], ["O", 0.9053, 0.4542, 0.6083], ["Al", 0.1356, 0.1382, 0.8256], ["Ti", 0.8964, 0.9178, 0.4583], ["O", 0.5007, 0.581, 0.8685], ["O", 0.7926, 0.9913, 0.7269], ["O", 0.2838, 0.888, 0.5078], ["Al", 0.2937, 0.8931, 0.6587], ["Ti", 0.5495, 0.5707, 0.6404], ["O", 0.4165, 0.7531, 0.5699], ["Al", 0.3541, 0.0842, 0.863], ["O", 0.2266, 0.8498, 0.3192], ["Al", 0.0527, 0.7609, 0.3594], ["O", 0.4432, 0.2685, 0.8682], ["Ti", 0.2017, 0.3403, 0.6674], ["O", 0.2366, 0.1336, 0.7661], ["O", 0.8001, 0.5827, 0.7905], ["O", 0.6539, 0.2937, 0.6452], ["O", 0.8548, 0.1604, 0.5968], ["O", 0.6303, 0.4752, 0.4784], ["Al", 0.3316, 0.5953, 0.3933], ["Al", 0.0504, 1.0, 0.311], ["O", 0.4495, 0.5464, 0.4097], ["Al", 0.276, 0.7684, 0.7879], ["Al", 0.7767, 0.4676, 0.3635], ["Ti", 0.8151, 0.6102, 0.467], ["Al", 0.8747, 0.808, 0.5802], ["O", 0.4064, 0.0196, 0.5938], ["Ti", 0.6204, 0.1833, 0.7125], ["O", 0.9459, 0.8135, 0.3183], ["O", 0.7016, 0.0322, 0.3482], ["O", 0.3604, 0.2606, 0.4219], ["O", 0.6929, 0.1303, 0.7852], ["O", 0.9647, 0.5744, 0.3478], ["O", 0.18, 0.2229, 0.595], ["O", 0.7448, 0.602, 0.394], ["O", 0.1773, 0.517, 0.4374], ["Ti", 0.5539, 0.2409, 0.5799], ["Al", 0.1613, 0.9664, 0.7349], ["O", 0.8797, 0.6609, 0.6061], ["O", 0.6797, 0.744, 0.7856], ["O", 0.7128, 0.509, 0.3019], ["O", 0.009, 0.3383, 0.7827], ["O", 0.8645, 0.4618, 0.4359], ["O", 0.2306, 0.3273, 0.84], ["H", 0.454, 0.0235, 0.2034], ["H", 0.1299, 0.0032, 0.2151], ["H", 0.2036, 0.5715, 0.306], ["H", 0.874, 0.0607, 0.2896], ["H", 0.8417, 0.7473, 0.8999], ["H", 0.598, 0.6168, 0.8825], ["H", 0.5884, 0.2009, 0.8905], ["H", 0.794, 0.6317, 0.8552]]}, "structure_after_r2scan": {"lattice_angstrom": [[10.97, 0.0, 0.0], [-5.485, 9.5, 0.0], [0.0, 0.0, 24.878]], "sites_fractional": [["W", 0.1001, 0.644, 0.0567], ["S", 0.7661, 0.3108, 0.9939], ["S", 0.7671, 0.3113, 0.12], ["W", 0.2665, 0.9768, 0.0578], ["S", 0.9338, 0.6447, 0.9943], ["S", 0.9337, 0.6434, 0.1203], ["W", 0.1005, 0.1449, 0.0574], ["S", 0.7672, 0.8119, 0.9947], ["S", 0.7665, 0.8108, 0.1207], ["W", 0.267, 0.4779, 0.0571], ["S", 0.9338, 0.1439, 0.9941], ["S", 0.9339, 0.1453, 0.1205], ["W", 0.4332, 0.8111, 0.0574], ["S", 0.1004, 0.4774, 0.9937], ["S", 0.1, 0.4777, 0.12], ["W", 0.4333, 0.3117, 0.0575], ["S", 0.0997, 0.9772, 0.9948], ["S", 0.1001, 0.9778, 0.1207], ["W", 0.6, 0.6443, 0.0574], ["S", 0.2671, 0.3112, 0.994], ["S", 0.267, 0.3119, 0.1205], ["W", 0.7673, 0.9782, 0.0576], ["S", 0.4337, 0.645, 0.9942], ["S", 0.4333, 0.6444, 0.1204], ["W", 0.5999, 0.1443, 0.0573], ["S", 0.2673, 0.8117, 0.9938], ["S", 0.2651, 0.8087, 0.12], ["W", 0.7666, 0.4777, 0.057], ["S", 0.4317, 0.1441, 0.995], ["S", 0.4335, 0.1451, 0.1204], ["W", 0.9332, 0.8104, 0.0578], ["S", 0.5994, 0.4774, 0.9942], ["S", 0.6005, 0.478, 0.1205], ["W", 0.9335, 0.311, 0.0569], ["S", 0.6006, 0.9776, 0.9945], ["S", 0.6004, 0.9779, 0.1204], ["O", 0.6721, 0.7219, 0.5897], ["O", 0.6734, 0.2587, 0.5221], ["Ti", 0.1771, 0.444, 0.5056], ["O", 0.988, 0.7936, 0.4244], ["Al", 0.8571, 0.0658, 0.6568], ["Al", 0.3489, 0.8679, 0.3761], ["Al", 0.8625, 0.9073, 0.7703], ["O", 0.9673, 0.0708, 0.8061], ["O", 0.6917, 0.5528, 0.6863], ["Al", 0.1959, 0.1271, 0.423], ["Ti", 0.3682, 0.3485, 0.5745], ["Al", 0.2014, 0.4347, 0.7928], ["O", 0.9272, 0.5277, 0.7032], ["O", 0.0577, 0.1674, 0.6778], ["Al", 0.5231, 0.7215, 0.8189], ["O", 0.1653, 0.5538, 0.5552], ["Al", 0.6706, 0.5855, 0.7566], ["Al", 0.3962, 0.302, 0.7353], ["O", 0.0239, 0.1062, 0.4226], ["O", 0.5394, 0.1033, 0.8881], ["Al", 0.051, 0.4911, 0.388], ["O", 0.9703, 0.0866, 0.3136], ["O", 0.0148, 0.6682, 0.5087], ["Al", 0.8058, 0.51, 0.6461], ["O", 0.4996, 0.0162, 0.6926], ["O", 0.7752, 0.6558, 0.8908], ["Al", 0.6374, 0.8565, 0.3652], ["O", 0.1665, 0.0048, 0.4743], ["Al", 0.9655, 0.4043, 0.6675], ["Al", 0.2581, 0.0192, 0.5391], ["O", 0.0157, 0.2933, 0.5055], ["Al", 0.7327, 0.2921, 0.4528], ["O", 0.3679, 0.9402, 0.8271], ["O", 0.6271, 0.9783, 0.5329], ["O", 0.3882, 0.2021, 0.5428], ["O", 0.5532, 0.682, 0.6924], ["O", 0.9915, 0.8557, 0.7519], ["O", 0.9106, 0.9427, 0.6293], ["Al", 0.8882, 0.1761, 0.7639], ["Al", 0.3231, 0.9959, 0.2711], ["O", 0.1889, 0.7462, 0.6156], ["O", 0.3236, 0.6209, 0.8052], ["Al", 0.6172, 0.8465, 0.5784], ["O", 0.6655, 0.9398, 0.6399], ["O", 0.2135, 0.0086, 0.6664], ["O", 0.2302, 0.8432, 0.7309], ["O", 0.5678, 0.4239, 0.5875], ["O", 0.1758, 0.0214, 0.2522], ["O", 0.2053, 0.0678, 0.3591], ["O", 0.8493, 0.2339, 0.6961], ["Ti", 0.7654, 0.6801, 0.3258], ["O", 0.344, 0.4188, 0.5074], ["O", 0.3967, 0.9466, 0.2214], ["Al", 0.4425, 0.9158, 0.5448], ["O", 0.9524, 0.3152, 0.3671], ["O", 0.1917, 0.7614, 0.4108], ["O", 0.7846, 0.1643, 0.4487], ["O", 0.5294, 0.249, 0.7397], ["O", 0.3898, 0.3336, 0.6646], ["O", 0.2133, 0.5465, 0.3422], ["O", 0.8432, 0.7635, 0.5081], ["O", 0.4946, 0.8473, 0.7718], ["Ti", 0.4562, 0.1863, 0.371], ["O", 0.3739, 0.7599, 0.6705], ["O", 0.271, 0.3865, 0.7363], ["Ti", 0.8738, 0.1378, 0.3867], ["O", 0.1924, 0.0436, 0.8675], ["Al", 0.4728, 0.4387, 0.4545], ["O", 0.8807, 0.9997, 0.5187], ["O", 0.4367, 0.0352, 0.4031], ["Ti", 0.568, 0.9997, 0.8297], ["O", 0.5995, 0.8755, 0.8617], ["O", 0.1046, 0.6663, 0.805], ["O", 0.7659, 0.8811, 0.4157], ["O", 0.4467, 0.1542, 0.3016], ["O", 0.65, 0.7486, 0.3163], ["O", 0.3719, 0.5145, 0.6127], ["O", 0.4527, 0.7868, 0.3802], ["Al", 0.0339, 0.63, 0.5774], ["O", 0.1481, 0.4722, 0.6587], ["Ti", 0.5471, 0.8498, 0.6978], ["Ti", 0.8339, 0.135, 0.5276], ["O", 0.5043, 0.4533, 0.7786], ["O", 0.6491, 0.305, 0.39], ["Al", 0.136, 0.8155, 0.4687], ["O", 0.0949, 0.9431, 0.5726], ["Al", 0.2819, 0.6364, 0.614], ["Al", 0.4324, 0.4064, 0.8457], ["Ti", 0.9829, 0.6631, 0.7592], ["Al", 0.0987, 0.0529, 0.6283], ["O", 0.919, 0.4597, 0.6078], ["Al", 0.1497, 0.1431, 0.8258], ["Ti", 0.9122, 0.9212, 0.4578], ["O", 0.5124, 0.5867, 0.8678], ["O", 0.8059, 0.9968, 0.7266], ["O", 0.2984, 0.8934, 0.5075], ["Al", 0.3064, 0.8972, 0.6593], ["Ti", 0.5662, 0.579, 0.6386], ["O", 0.4312, 0.7604, 0.5703], ["Al", 0.369, 0.0904, 0.8641], ["O", 0.2434, 0.8558, 0.3189], ["Al", 0.0695, 0.7633, 0.3588], ["O", 0.4576, 0.2744, 0.8668], ["Ti", 0.2147, 0.3453, 0.6674], ["O", 0.2489, 0.1392, 0.7656], ["O", 0.814, 0.5877, 0.79], ["O", 0.6676, 0.2982, 0.6446], ["O", 0.8688, 0.1652, 0.5961], ["O", 0.6448, 0.4854, 0.4786], ["Al", 0.3452, 0.6004, 0.3929], ["Al", 0.0721, 0.0058, 0.3111], ["O", 0.4637, 0.5532, 0.4103], ["Al", 0.2902, 0.7748, 0.7879], ["Al", 0.7904, 0.4708, 0.3631], ["Ti", 0.8301, 0.614, 0.4664], ["Al", 0.8915, 0.816, 0.5794], ["O", 0.4206, 0.0271, 0.5927], ["Ti", 0.6334, 0.1881, 0.712], ["O", 0.9656, 0.8194, 0.3187], ["O", 0.7154, 0.0345, 0.3481], ["O", 0.375, 0.2677, 0.4232], ["O", 0.7068, 0.1361, 0.7849], ["O", 0.9795, 0.5771, 0.348], ["O", 0.1903, 0.2266, 0.5943], ["O", 0.7608, 0.6067, 0.3932], ["O", 0.1904, 0.522, 0.437], ["Ti", 0.5669, 0.2458, 0.5796], ["Al", 0.1742, 0.9717, 0.7347], ["O", 0.8943, 0.6674, 0.6057], ["O", 0.6933, 0.7492, 0.7848], ["O", 0.7292, 0.5139, 0.3014], ["O", 0.0232, 0.3439, 0.7814], ["O", 0.8768, 0.4638, 0.4355], ["O", 0.2447, 0.3329, 0.8388], ["H", 0.4897, 0.0135, 0.2095], ["H", 0.1432, 0.0058, 0.2152], ["H", 0.2188, 0.5718, 0.3051], ["H", 0.8992, 0.0697, 0.2873], ["H", 0.8482, 0.7511, 0.8981], ["H", 0.6084, 0.6215, 0.8827], ["H", 0.6037, 0.2018, 0.8955], ["H", 0.8024, 0.629, 0.8571]]}, "definitions": "The barrier for holes is the channel's valence edge less the insulator's, and that for electrons is the insulator's conduction edge less the channel's. By our own rule, the glass's valence edge passes over one filled level for every 20 anions, which in oxides usually puts it 0.2 to 0.7 eV under the highest, and with nitrogen can put it further. Its conduction edge passes over up to as many empty levels that are spread over fewer than ten atoms.", "run_times": ["r²SCAN and HSE06 on the channel in our DFT code, 2 runs (3 to 12 atoms): 22 to 28 s each on 16 vCPUs (AMD EPYC, Intel Xeon).", "melt, quench and vibrations of the glass with PET-MAD, 6 runs (114 atoms): 2,612 to 3,048 s each on 4 vCPUs (AMD EPYC).", "r²SCAN relaxation of the glass in our DFT code, 6 runs (114 atoms): 104 to 600 s each on 16 vCPUs (AMD EPYC, Intel Xeon).", "levels of the glass in our DFT code, once with HSE06 and twice with dielectric-dependent PBE0, 6 runs (114 atoms): 201 to 953 s each on 16 vCPUs (AMD EPYC).", "melt and quench of the film with PET-MAD, 16 runs (142 atoms): 2,264 to 2,552 s each on 4 vCPUs (AMD EPYC).", "relaxation of the sheet on the film with PET-MAD and D3, 16 runs (178 atoms): 269 to 775 s each on 4 vCPUs (AMD EPYC, Intel Xeon).", "r²SCAN+rVV10 relaxation of the stack in our DFT code, 16 runs (178 atoms): 60 to 148 s each on 16 vCPUs (AMD EPYC, Intel Xeon)."]}